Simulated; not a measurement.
{"formula": "ZnGeF6", "space_group": "R-3", "property": "Seebeck coefficient against doping and temperature", "of": {"carriers": "electrons"}, "method": {"name": "Boltzmann equation at a constant relaxation time, on HSE06's bands with spin–orbit coupling, as our own script fitted them to its levels and r²SCAN's", "program": "The DFT code and BoltzTraP2 26.3.1", "known_error": "In our only tests with gaps over 1 eV in r²SCAN, on three oxides and TiCoSb, whose gaps reach 2.2 eV, it fell short of all 14 measured coefficients, typically by a third."}, "notes": ["BoltzTraP2 interpolated the bands from 276 k-points that symmetry leaves distinct, and misses further points near the edges by about 1 meV.", "Each mass is that of one parabolic band with as many electrons and the same conductivity or Seebeck coefficient.", "The values without an axis are for grains of all orientations side by side.", "While one sign of carrier conducts, the coefficient depends on how the relaxation time changes with energy, and not on its length. The second set of values has scattering in proportion to the density of states, which in doped crystals missed measurements by more, nearly always falling short, and sometimes had the wrong sign.", "The highest power factor is sought among the dopings of 10¹⁷ to 10²¹ per cm³ that give the coefficient the carriers' own sign, and leave the Fermi level within 0.5 eV of the gap.", "Doping only moves the Fermi level in the static crystal's bands, which is crude at 10²¹ per cm³. Phonon drag and polarons are left out, and whether the crystal can be so doped or so heated isn't calculated.", "The remaining notes are on the crystal's structure and ground state.", "The gap of a halide in r²SCAN is typically 25 to 35% too narrow, by our tests."], "caution": "Some of these results are doubtful; see the notes after them.", "structure": {"cell": {"a": 4.96, "c": 13.279}, "sites": [["Zn", "3a", 0, 0, 0], ["Ge", "3b", 0, 0, 0.5], ["F", "18f", 0.0226, 0.3869, 0.2451]], "relaxed_in": "r²SCAN", "starting_structure": "a calculated one, made by putting other elements into a structure from the Materials Project or the Crystallography Open Database and relaxing it with the learned potential PET-OMat"}, "values": {"net_doping_per_cm3": [1e+18, 1e+19, 1e+20, 1e+21], "seebeck_coefficient_microvolt_per_K": {"300 K": [-412, -220, -72, null], "600 K": [-502, -306, -130, null], "900 K": [-555, -358, -172, null]}, "seebeck_coefficient_with_scattering_by_density_of_states_microvolt_per_K": {"300 K": [-364, -178, -48, null], "600 K": [-454, -260, -94, null], "900 K": [-507, -311, -132, null]}, "seebeck_coefficient_by_axis_microvolt_per_K": {"a": {"300 K": [-412, -220, -72, null], "600 K": [-502, -306, -130, null], "900 K": [-555, -358, -172, null]}, "c": {"300 K": [-412, -220, -72, null], "600 K": [-502, -306, -130, null], "900 K": [-555, -358, -173, null]}}, "conductivity_over_relaxation_time_1e18_per_ohm_m_s": {"300 K": [0.053, 0.52, 5.1, null], "600 K": [0.052, 0.52, 5.1, null], "900 K": [0.051, 0.51, 5.0, null]}, "conductivity_over_relaxation_time_by_axis_1e18_per_ohm_m_s": {"a": {"300 K": [0.05, 0.5, 4.9, null], "600 K": [0.049, 0.49, 4.8, null], "900 K": [0.049, 0.48, 4.8, null]}, "c": {"300 K": [0.057, 0.57, 5.6, null], "600 K": [0.056, 0.56, 5.5, null], "900 K": [0.055, 0.55, 5.4, null]}}, "fermi_level_above_the_conduction_band_bottom_eV": {"300 K": [-0.06, 0.01, 0.14, null], "600 K": [-0.17, -0.05, 0.13, null], "900 K": [-0.31, -0.12, 0.1, null]}, "conductivity_mass_in_electron_masses": {"300 K": [0.54, 0.54, 0.55, null], "600 K": [0.55, 0.55, 0.56, null], "900 K": [0.55, 0.56, 0.56, null]}, "seebeck_mass_in_electron_masses": {"300 K": [0.53, 0.53, 0.54, null], "600 K": [0.53, 0.53, 0.54, null], "900 K": [0.54, 0.54, 0.54, null]}, "highest_power_factor_over_relaxation_time_1e10_W_per_m_K2_s": {"300 K": 3.1, "600 K": 8.5, "900 K": 15}, "doping_at_that_power_factor_per_cm3": {"300 K": 4e+19, "600 K": 1e+20, "900 K": 2e+20}, "seebeck_coefficient_at_that_power_factor_microvolt_per_K": {"300 K": -128, "600 K": -132, "900 K": -133}, "gap_of_these_bands_eV": 7.26}, "ground_state": {"method": "r²SCAN", "program": "dft", "energy_above_hull_meV_per_atom": 0, "magnetic_order": "none"}, "notes_on_the_results": {"notes": ["The bands are r²SCAN's, corrected by a fit to HSE06's own levels at 57 k-points. Near the edges the fit misses a point that is left out of it by about 5 meV, on average.", "The bands have a gap of 7.26 eV, against a gap of 5.51 eV in r²SCAN with spin–orbit coupling.", "Within 0.3 eV of their bottom, the conduction bands have minima at Γ (one valley).", "A null Seebeck coefficient at one doping is where the Fermi level would lie over 0.5 eV beyond the gap, which wasn't calculated."]}, "run_times": {"this_property": ["r²SCAN+SOC single point with band energies, 4 runs (8 atoms, 100 k-points): from 8 s (bands at 27 k-points) to 22 s (bands at 74 k-points) on 16 vCPUs (Intel Xeon), summing to 54 s.", "r²SCAN+SOC single point with band energies (8 atoms, 100 k-points, bands at 14 k-points): 15 s on 4 vCPUs (Intel Xeon).", "Gaussian-process model of a hybrid's correction to the bands, 3 runs: 2 s each on 4 vCPUs (AMD EPYC), summing to 6 s.", "HSE06+SOC single point with band energies, 2 runs (8 atoms, 4×4×4 k-mesh, light settings): 54 s (bands at 19 k-points) and 75 s (bands at 24 k-points) on 16 vCPUs (Intel Xeon).", "BoltzTraP2, band interpolation and Boltzmann transport (8 atoms, 11 bands, 276 irreducible k-points): 9 s on 4 vCPUs (AMD EPYC).", "BoltzTraP2, band interpolation and search for valleys (8 atoms, 11 bands, 276 irreducible k-points): 3 s on 4 vCPUs (AMD EPYC).", "Together these used 51 vCPU-minutes."]}}